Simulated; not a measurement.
{"formula": "La4FeBi2", "space_group": "I4/mmm", "property": "Bader charges", "method": {"name": "r²SCAN+rVV10, with Bader's analysis of the density", "program": "our DFT code", "known_error": "In our tests on over 100 crystals, our DFT code's and VASP's mean charges of an element differed by 0.01 e in the median, and by about 0.3 e at most, in perchlorates, where our DFT code's match a calculation with all the electrons."}, "notes": ["Sites are numbered by element in the order of the structure's list, and are given only where an element's atoms differ by 0.05 e or more.", "A Bader charge is not an oxidation state: in a salt it's usually smaller, and in an alloy it also counts how the atoms share the space.", "Our own script averages the atoms' charges, and gives any maximum of the density on a bond between two like atoms of a non-metal or metalloid to those atoms.", "Electrons between the atoms, as in an electride, count as an atom's unless the density has a maximum there.", "The values leave out spin–orbit coupling.", "The remaining notes are on the crystal's structure and ground state.", "r²SCAN puts the magnetic metals Cr, Fe and Co too low in energy beside many of their compounds, so one that has been made can seem unstable, most of all where that element is among its competing phases."], "caution": "The crystal's structure or ground state is in some doubt; see the notes after the results.", "structure": {"cell": {"a": 4.96, "c": 17.814}, "sites": [["La", "4c", 0, 0.5, 0], ["La", "4e", 0, 0, 0.1676], ["Fe", "2a", 0, 0, 0], ["Bi", "4e", 0, 0, 0.3562]], "relaxed_in": "r²SCAN+rVV10", "starting_structure": "a calculated one from the Alexandria database"}, "values": {"mean_charges_e": {"La": 1.15, "Fe": -1.21, "Bi": -1.71}, "charges_of_unlike_sites_e": {"La1": 0.88, "La2": 1.43}, "mean_basin_volumes_Å3": {"La": 25.6, "Fe": 18.9, "Bi": 48.9}}, "ground_state": {"method": "r²SCAN+rVV10", "program": "our DFT code", "energy_above_hull_meV_per_atom": 116, "magnetic_order": "ferromagnetic", "kind_of_order_is_decided_in_this_method": false}, "notes_on_the_results": {"notes": ["The remaining notes are on the crystal's structure and ground state.", "The magnetic order is undecided, since the lowest states are too close to rank with confidence. DFT often gives a metal weak moments that the real one lacks, so this one's may not be real."]}, "run_times": {"this_property": ["Our DFT code, r²SCAN+rVV10 single point with Bader charges (7 atoms, 392 k-points, spin-polarised): 40 s on 16 vCPUs (AMD EPYC)."]}}